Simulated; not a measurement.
{"formula": "Er5Ge3C", "space_group": "P6_3/mcm", "property": "surface energy and work function", "of": {"face": "(0 0 0 1)", "termination": "half a plane of Er2C, with Er3Ge3 at 1.60 Å beneath it as cut"}, "method": {"name": "r²SCAN on a slab", "program": "our DFT code"}, "notes": ["The cut leaves half of one plane on each side, and a face that ends in a whole plane can have very different values.", "The cut breaks 19.8 Er–Ge (2.99 to 3.58 Å), 5.0 Er–C (2.44 Å) and 3.3 Er–Er (3.20 Å) bonds per nm², for the two new faces together.", "The slab is bare and stoichiometric. A learned potential (PET-OMat) chose its cut and starting positions, from which r²SCAN relaxed it.", "The remaining notes are on the crystal's structure and ground state.", "Er is calculated as trivalent, with its 4f electrons held in the core, so their moment and levels are left out. Its PAW file is pslibrary's, regenerated with an added f projector that was set by agreement with VASP."], "caution": "Some of these results are doubtful; see the notes after them.", "values": {"surface_energy_J_per_m2": null, "work_function_eV": null}, "structure": {"cell": {"a": 8.357, "c": 6.41}, "sites": [["Er", "4d", "1/3", "2/3", 0], ["Er", "6g", 0.2199, 0, 0.25], ["Ge", "6g", 0.5895, 0, 0.25], ["C", "2b", 0, 0, 0]], "relaxed_in": "r²SCAN", "starting_structure": "a calculated one from the Materials Project", "slab": {"atoms": 72, "thickness_A": 12.8, "surface_cell": {"a": 8.36, "b": 14.48, "gamma": 90.0}}}, "ground_state": {"method": "r²SCAN", "program": "our DFT code", "energy_above_hull_meV_per_atom": 15, "magnetic_order_without_4f_moments": "none"}, "notes_on_the_results": {"notes": ["More than 3.5 Å below the face, neighbouring atoms move 0.5 Å against each other as the slab relaxes, so it may no longer be a piece of this crystal. So its figures are unreliable, and none is given as a value."], "on_the_method": {"known_error": "None applies, since it gives no value."}}, "run_times": {"this_property": ["The learned potential PET-OMat, first guess at the structure, which DFT may not use (18 atoms): 8 s on 4 vCPUs (AMD EPYC).", "The learned potential PET-OMat, screening and relaxations of candidate slabs, 3 runs (at most 112 atoms): from 1.8 min (1 face) to 7.5 min (12 faces) on 16 vCPUs, summing to 13 min.", "Our DFT code, r²SCAN relaxation in a fixed cell (72 atoms, 15 k-points, cell with vacuum, 9 steps): 2.9 min on 16 vCPUs (AMD EPYC 9R45).", "Our DFT code, r²SCAN relaxation in a fixed cell (108 atoms, 12 k-points, cell with vacuum, 9 steps): 14 s on one H100 GPU.", "Our DFT code, r²SCAN single point, 2 runs (cell with vacuum): 8 s (72 atoms, 28 k-points) and 11 s (108 atoms, 24 k-points) on one H100 GPU.", "Our DFT code, r²SCAN single point, 2 runs: 3.3 min (18 atoms, 567 k-points) and 4.5 min (36 atoms, 308 k-points) on 4 vCPUs (Intel Xeon Platinum 8375C).", "Our DFT code, r²SCAN single point (36 atoms, 336 k-points): 1.7 min on 16 vCPUs (AMD EPYC).", "Our DFT code, r²SCAN relaxation in a fixed cell, 2 runs (cell with vacuum, 6 steps): 2.4 min (36 atoms, 30 k-points) and 6.0 min (54 atoms, 20 k-points) on 16 vCPUs (Intel Xeon).", "Our DFT code, r²SCAN single point, 3 runs: from 3.5 min (36 atoms, 63 k-points, cell with vacuum) to 6.0 min (54 atoms, 42 k-points, cell with vacuum) on 16 vCPUs (Intel Xeon), summing to 14 min.", "Together these used 11 vCPU-hours and 33 s of an H100.", "These runs were for 4 cuts of its faces together."]}}